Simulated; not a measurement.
{"formula": "NiCu2Zn5", "space_group": "I4/mmm", "property": "surface energy and work function", "of": {"face": "(0 0 1)", "terminations": ["NiZn, with 2 Zn at 1.79 Å beneath it as cut", "2 Zn, with 2 Cu at 1.75 Å beneath it as cut"]}, "method": {"name": "r²SCAN on a slab", "program": "dft", "known_error": "In our r²SCAN tests, work functions were 0.2 eV too low on average and up to 0.7 (37 faces of 16 crystals), and five elements' mean surface energies within 21% of measurement; compounds' are untested."}, "notes": ["The slab has no spin, so any moment that Ni would take up at the face is left out.", "The surface stress is rough: in our test on one face of a metal, it went from 0.8 to 1.9 N/m with the mesh and the thickness.", "The cut breaks 28.3 Ni–Zn (2.59 Å) and 28.3 Zn–Zn (2.59 Å) bonds per nm², for the two new faces together.", "The slab's two sides differ, so its energy and stress are their means, and any pair of numbers is in the order of the terminations.", "The slab is bare and stoichiometric. A learned potential (PET-OMat) chose its cut and starting positions, from which r²SCAN relaxed it, with its middle held. A reconstruction may have been missed, and no other thickness was tried."], "structure": {"cell": {"a": 3.759, "c": 14.16}, "sites": [["Ni", "2a", 0, 0, 0], ["Cu", "4e", 0, 0, 0.2481], ["Zn", "2b", 0, 0, 0.5], ["Zn", "8g", 0, 0.5, 0.1263]], "relaxed_in": "r²SCAN", "starting_structure": "a calculated one from the Alexandria database", "slab": {"atoms": 16, "thickness_A": 14.2, "surface_cell": {"a": 3.76, "b": 3.76, "gamma": 90.0}}}, "values": {"mean_surface_energy_J_per_m2": 1.47, "work_function_eV": [4.39, 4.15], "mean_tensile_surface_stress_averaged_over_directions_N_per_m": 1.8, "outer_atoms_move_out_from_slab_middle_A": [{"Zn": 0.11, "Ni": -0.21}, {"Zn": -0.03}]}, "ground_state": {"method": "r²SCAN", "program": "dft", "energy_above_hull_meV_per_atom": 28, "magnetic_order": "none"}, "notes_on_the_results": {"notes": ["Another cut of this face gives 1.49 J/m², as the mean of its two sides."]}, "run_times": {"this_property": ["The learned potential PET-OMat, first guess at the structure, which DFT may not use (8 atoms): 12 s on 4 vCPUs (AMD EPYC).", "The learned potential PET-OMat, screening and relaxations of candidate slabs, 3 runs (at most 112 atoms): from 34 s (1 face) to 3.0 min (14 faces) on 16 vCPUs (AMD EPYC), summing to 4.6 min.", "r²SCAN relaxation in a fixed cell, 5 runs (cell with vacuum): from 19 s (16 atoms, 100 k-points, 5 steps) to 2.5 min (24 atoms, 50 k-points, 4 steps) on 16 vCPUs (Intel Xeon), summing to 8.2 min.", "r²SCAN single point, 7 runs: from 50 s (24 atoms, 120 k-points, cell with vacuum) to 3.5 min (48 atoms, 64 k-points, cell with vacuum) on 16 vCPUs, summing to 11 min.", "r²SCAN single point, 3 runs: from 72 s (16 atoms, 225 k-points, cell with vacuum) to 1.7 min (8 atoms, 2,160 k-points) on 4 vCPUs (Intel Xeon), summing to 4.3 min.", "Together these used 6.7 vCPU-hours.", "These runs were for 5 cuts of its faces together."]}}